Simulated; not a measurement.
{"formula": "SrIr2O6", "space_group": "P-31m", "property": "infrared spectrum", "method": {"name": "r²SCAN, from the harmonic vibrations at Γ and the Born charges, with those charges from Berry phases, and with the electronic permittivity in PBEsol+U (U = 2.5 eV on Ir)", "program": "dft", "known_error": "In our tests of r²SCAN on 200 measured infrared and Raman lines of 41 crystals, half of the frequencies were within 1.6% and nine in ten within 7%, soft ones worst, but no intensity was compared with a measurement; none of those tests was on a magnet."}, "notes": ["By symmetry, the optical modes are 2A1g + 4Eg, seen in Raman spectra alone; 3A2u + 4Eu, seen in infrared spectra alone; and A1u + 2A2g, seen in neither.", "The magnetic order has less symmetry than the atoms, and the modes are averaged over its domains, so any splitting that it causes is left out.", "The lines are at their harmonic, transverse frequencies. Stability away from Γ wasn't calculated. Intensities are areas, averaged over directions and for a mole of the formula as it's written. A relative one has the largest as 100, and is null where symmetry forbids the line. Brackets give the direction of the field that is absorbed. Only the main shares of the kinetic energy are given. A line with no motion named may still stretch bonds.", "The remaining notes are on the crystal's structure and ground state.", "The ground state's two gaps alone don't show whether spin–orbit coupling has inverted the bands.", "With spin–orbit coupling a gap in r²SCAN is usually too narrow, unless the bands are inverted, so it needn't be nearer the real one than the gap without.", "The magnetic orders were compared without spin–orbit coupling, which is strong on Ir, and can change which is lowest.", "r²SCAN can choose the wrong magnetic order, or give one to a crystal that really has none."], "caution": "Some of these results are doubtful; see the notes after them.", "structure": {"cell": {"a": 5.246, "c": 5.305}, "sites": [["Sr", "1a", 0, 0, 0], ["Ir", "2d", "1/3", "2/3", 0.5], ["O", "6k", 0.3708, 0, 0.3025]], "relaxed_in": "r²SCAN", "starting_structure": "a calculated one, made by putting other elements into a structure from the Materials Project or the Crystallography Open Database and relaxing it with the learned potential PET-OMat"}, "values": {"infrared_active_lines": 7, "strongest_line_cm-1": 576, "its_intensity_km_per_mol": 2383, "total_intensity_km_per_mol": 5007, "highest_polar_longitudinal_frequency_cm-1": 601, "lines": [{"frequency_cm-1": 122, "symmetry": "Eu (⊥ c)", "relative_intensity": 5, "raman_active": false, "kinetic_energy": "Sr 84%"}, {"frequency_cm-1": 130, "symmetry": "A2u (∥ c)", "relative_intensity": 8, "raman_active": false, "kinetic_energy": "Sr 69%, O 25%"}, {"frequency_cm-1": 162, "symmetry": "A2g", "relative_intensity": null, "raman_active": false, "kinetic_energy": "Ir 94%"}, {"frequency_cm-1": 238, "symmetry": "A2u (∥ c)", "relative_intensity": 0, "raman_active": false, "kinetic_energy": "O 74%, Sr 15%"}, {"frequency_cm-1": 239, "symmetry": "Eg", "relative_intensity": null, "raman_active": true, "kinetic_energy": "Ir 54%, O 46%"}, {"frequency_cm-1": 273, "symmetry": "Eg", "relative_intensity": null, "raman_active": true, "kinetic_energy": "O 58%, Ir 42%"}, {"frequency_cm-1": 312, "symmetry": "Eu (⊥ c)", "relative_intensity": 9, "raman_active": false, "kinetic_energy": "O 94%"}, {"frequency_cm-1": 339, "symmetry": "A1g", "relative_intensity": null, "raman_active": true, "kinetic_energy": "O 100%"}, {"frequency_cm-1": 491, "symmetry": "Eg", "relative_intensity": null, "raman_active": true, "kinetic_energy": "O 100%", "motion": "stretches Ir–O"}, {"frequency_cm-1": 520, "symmetry": "A2g", "relative_intensity": null, "raman_active": false, "kinetic_energy": "O 94%", "motion": "stretches Ir–O"}, {"frequency_cm-1": 530, "symmetry": "Eu (⊥ c)", "relative_intensity": 47, "raman_active": false, "kinetic_energy": "O 89%", "motion": "stretches Ir–O"}, {"frequency_cm-1": 542, "symmetry": "A2u (∥ c)", "relative_intensity": 41, "raman_active": false, "kinetic_energy": "O 84%, Ir 16%", "motion": "stretches Ir–O"}, {"frequency_cm-1": 576, "symmetry": "Eu (⊥ c)", "relative_intensity": 100, "raman_active": false, "kinetic_energy": "O 97%", "motion": "stretches Ir–O"}, {"frequency_cm-1": 580, "symmetry": "A1u", "relative_intensity": null, "raman_active": false, "kinetic_energy": "O 100%", "motion": "stretches Ir–O"}, {"frequency_cm-1": 594, "symmetry": "Eg", "relative_intensity": null, "raman_active": true, "kinetic_energy": "O 96%", "motion": "stretches Ir–O"}, {"frequency_cm-1": 671, "symmetry": "A1g", "relative_intensity": null, "raman_active": true, "kinetic_energy": "O 100%", "motion": "stretches Ir–O"}]}, "ground_state": {"method": "r²SCAN", "program": "dft", "energy_above_hull_meV_per_atom": 13, "magnetic_order": "antiferromagnetic", "kind_of_order_is_decided_in_this_method": false}, "notes_on_the_results": {"notes": ["HSE06 gave no electronic permittivity. The response to a field didn't converge with the k-points of our usual mesh, and no finer one was run. So PBEsol stood in for HSE06, with a U of 2.5 eV on Ir. In our tests PBEsol+U's value was 8 to 34% above HSE06's in seven magnets, and 81% in one with a narrow gap, so it doesn't compare well with another crystal's in HSE06.", "The Born charges, as means over directions and each element's atoms, are 2.62 for Sr, 3.58 for Ir and −1.63 for O.", "Spin–orbit coupling more than halves the gap in r²SCAN, so these values, which leave it out, may be far off.", "The remaining notes are on the crystal's structure and ground state.", "The magnetic order is undecided, since the states that were compared may fill their orbitals differently.", "In its magnetic order, a distortion strains the crystal by up to 1.7% and shifts atoms by up to 0.04 Å, which is averaged out in the structure that is given.", "Without a U, the gap in r²SCAN of a compound with moments on an open d shell can be several times too narrow.", "By the formula's charges, its Ir has four 5d electrons, and in an octahedron spin–orbit coupling usually leaves such an ion with no moment (J = 0). So the real crystal may well have no moments on Ir, and no order of them. In our tests K₂OsBr₆ and Ba₂YIrO₆ kept their moments even with the coupling, though both are really non-magnetic (Warzanowski et al., doi:10.1103/PhysRevB.108.125120, 2023; and Hammerath et al., arXiv:1707.06027, 2017)."]}, "run_times": {"this_property": ["r²SCAN finite-difference Γ-point phonons with their ground state (18 atoms, 150 k-points, spin-polarised): 13 min on 16 vCPUs (AMD EPYC).", "r²SCAN single point with Berry-phase polarisation, 16 runs (18 atoms, 196 k-points, spin-polarised): 56 s to 4.1 min each on 16 vCPUs (AMD EPYC), summing to 29 min.", "HSE06 single point (18 atoms, 36 k-points, spin-polarised): 4.2 min on 16 vCPUs (Intel Xeon).", "HSE06 DFPT permittivity and Born charges with their ground state (18 atoms, 36 k-points, spin-polarised): 26 min on 32 vCPUs (AMD EPYC).", "PBEsol+U single point, 12 runs (18 atoms, spin-polarised): from 4 s (18 k-points, light settings) to 37 s (36 k-points) on 4 vCPUs, summing to 2.7 min.", "PBEsol+U single point (18 atoms, 150 k-points, spin-polarised): 15 s on 16 vCPUs (AMD EPYC).", "PBEsol+U search for the lowest filling of the orbitals, 2 runs (18 atoms, 12 k-points, spin-polarised, light settings): 3 to 7 s each on 4 vCPUs (AMD EPYC).", "PBEsol+U single point with band energies, 2 runs (18 atoms, 150 k-points, spin-polarised): 9 s (bands at 30 k-points) and 19 s (bands at 176 k-points) on 16 vCPUs (AMD EPYC).", "PBEsol+U DFPT permittivity and Born charges with their ground state (18 atoms, 150 k-points, 600-point k-mesh for the field's response in a reduced basis, spin-polarised): 4.3 min on 32 vCPUs (AMD EPYC).", "Together these used 29 vCPU-hours."]}}